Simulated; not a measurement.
{"title": "A matched pair for the selective deposition of Ru: RuCp₂, with pyridine as the inhibitor, on Cu(111) and on SiOCH", "precursor": "RuCp₂ [bis(cyclopentadienyl)ruthenium]", "inhibitor": "pyridine", "co-reactant": "H₂ [hydrogen]", "series": ["Selective deposition: each precursor, after pyridine, on two surfaces. The first is bare Cu(111), and the second is methylated amorphous SiO₂ (a model of SiOCH), with 2.8 Si–CH₃ and 1.4 OH per nm²", "Selective deposition: RuCp₂ [bis(cyclopentadienyl)ruthenium], after each inhibitor, on two surfaces. The first is bare Cu(111), and the second is methylated amorphous SiO₂ (a model of SiOCH), with 2.8 Si–CH₃ and 1.4 OH per nm²"], "method": "Plane-wave PAW DFT, on periodic slabs. Learned potentials quenched any glass and proposed the poses and paths, and r²SCAN+rVV10 refined the lowest, so it gives the structures, bond lengths and charges. The other functionals' energies are single points on those structures, with hybrids only where the slab has a gap. A lower pose or path may exist, and only a few sorts of first reaction were searched. On a layer those were up to three sorts at what is left of the surface, and one attack on the inhibitor.", "known_errors": "Such calculations failed our test of whether they predict a measured selectivity. A kinetic rule, which we fixed beforehand, turned their energies into a call of growth on one surface, on the other, or with no selectivity. It was right for 22 of 50 published cases (44%), where always saying “no selectivity” is right for 25. Of the 25 selective cases it got 6 and had 3 backwards, and it called 9 of the other 25 selective. Where all the functionals agreed it was right for 19 of 38. On 24 further cases it got 11, as does that same guess. This tests the slabs, the energies and that rule together, and says nothing of any one energy's accuracy. The simpler comparisons of rates that are given here weren't tested themselves, and neither they nor the methods' agreement should be read as a forecast of whether or where a film grows. Each surface is one small, ideal patch, which is taken to stay as it is. A rate is that of the most reactive site that was found, however scarce, so a face with few such sites can seem as reactive as one with many. Steps, grain boundaries, dirt, later reactions, the precursor's decomposition in the gas and the growth of nuclei are left out, so a ratio of first steps' rates isn't a film's selectivity. This method's transition states missed our check against measurements: r²SCAN+rVV10 put 18 of 19, mostly of small molecules on silicon and metals, lower against the gas than experiments do, and was off by 0.38 eV on average (76% of their mean size, or 3.7 decades in a rate at 250 °C), and rev-vdW-DF2 by 0.30 eV (59%). A second check judged r²SCAN+rVV10's mean errors by pass marks that we fixed beforehand. Its measurements are mostly of small molecules, and its desorptions mostly of weakly bound ones, near 200 K. The 55 free-energy barriers to desorption from metals were 22% off, mostly too high, which passes, but is no better than guessing one value for all (rev-vdW-DF2 was 30% off, mostly too low, and misses). Without Au and Ag r²SCAN+rVV10's error is 32%, which would miss. The 31 on bare oxides and graphite were 18% off, which passes (rev-vdW-DF2 was 29% off, and misses). The 20 prefactors of desorption were 1.5 decades off, mostly too high, which only just passes, but is no better than guessing one value for all. The 16 free-energy barriers to a first reaction on metals were 26% off, mostly too low, which misses (rev-vdW-DF2 was 26% off, mostly too low, and misses). The 14 free-energy barriers to a layer's decomposition on metals were 51% off, mostly too high, which misses, and is no better than guessing one value for all (rev-vdW-DF2 was 50% off, and misses). The worst was four times too high, in a perfect layer that left its fragments no free site, and 3 more layers gave no value. The 10 chances that a precursor reacts at a collision were 4.2 decades off, too high in 8, which misses, and is no better than guessing one value for all (rev-vdW-DF2 was 4.0 decades off, too high in 8, and misses). About half of those references are our estimates from the dose that saturates a face, whereas the calculation is for its best site. The 12 chances that H₂ or CH₄ reacts at a collision with a metal were 1.6 decades off, too high in 12, which passes (rev-vdW-DF2 was 1.0 decades off, too high in 10, and passes). The 43 full layers' densities were 27% off, which misses. On metals the outcome was right for 42 of 43 molecules that react on heating, and 18 of 27 that leave whole, which misses. Another 5 of its slowest cases hadn't ended. No rate was checked for a precursor of Mo, Ru or Hf, on a native oxide, or for any precursor on a layer. The SiOCH slab may not be in its lowest form. ", "definitions": "Energies are electronic ones, in eV, with no zero-point term. A binding energy, a top and a reaction energy count from the surface and the molecule apart, and are negative where they lie lower. A reaction's top is its highest saddle, or what stands in for one, and its products may lie higher still. Its barrier is that top above the whole molecule's bound state, as it's given. No barrier was searched between that state and the gas or a path's start, so the desorption barrier is taken as the binding's size. A reaction's values are those of the site where its path was followed, and its product may lie lower at another. A table of the fastest reaction's rates takes each method's own fastest at each temperature. But on a layer each reaction's way in from the gas was followed too, and gives the top where it's the harder step. A layer's loss counts from the intact layer, with any co-reactant apart. It's that of one of the better-held molecules, so a weaker one may go sooner, and the last ones later. A method that has no value for it is given r²SCAN+rVV10's in the fates. Those and the uptakes are a freshly dosed layer's, before any co-reactant. A star marks what is bound to the surface, and ·H a molecule or ligand that has taken up a hydrogen.", "rates": {"about": "Rates are by transition-state theory, from each named method's energies on r²SCAN+rVV10's structures, with a value for each temperature. The spread is the range of the methods' logarithms. rev-vdW-DF2 and optB88-vdW are close kin, so their agreement shows little. Gases are ideal, with their translation, rigid rotation, symmetry number and spin. Calculated vibrations are r²SCAN+rVV10's harmonic ones, of the whole molecule and of the surface's light atoms that it engages. A small imaginary one counts as real, and any under 50 cm⁻¹ is raised to that. Estimated vibrations come from a rule of ours, which turns a gas's rigid motions into soft vibrations and is fitted to calculated ones, so their prefactors are only typical ones. On 919 calculated states, most of them outside that fit, it misses the free energy's thermal part by 12% on average (about 13-fold in a rate at 280 °C), and by far more with bulky ligands, so it's shifted to match a like calculated state where there is one. For a bulky precursor that is bonded or reacting on an insulator's layer, that shift instead comes from fits of ours to how tightly its structure is held, made on about 4,000 calculated states. With each face left out in turn, they miss those states' thermal part by 5% on average (about threefold in a rate at 250 °C). They're less sure in the most crowded states, and at a top that is no saddle. On a conductor's layer the same fits are used, and are less sure, since they were made on insulators. They're corrected there by half of their mean miss on the clean face, for that precursor or else for others. Every site is taken to cover 0.2 nm², to match the calculated one, to ignore its neighbours and to trap each molecule that strikes it while it's empty. Desorption follows from that by detailed balance. “At once” marks a constant over kT/h, about 10¹³ s⁻¹, where this theory fails and no spread is given. A reaction's rate is how fast an unreacted site is converted for good, if that were its only reaction. A product can fall back until its by-product leaves, or until a further step uses it up, which is assumed to take a second. Only the time that a site spends unreacted is counted, so a rate can exceed that step's. A layer's group that leaves as a molecule counts as lost only once it's in the gas. An H atom that splits off an arriving molecule on a metal is assumed not to return. The rate includes the wait for a molecule, so it can't exceed the collisions, and methods that all reach that limit may still differ on the barrier. Tunnelling, other conformers and a weakly bound molecule's free gliding are left out, so the spread isn't the whole error. These are single steps on an ideal face, and not rates of growth.", "celsius": [150, 250, 350], "pressures_Pa": {"precursor": 10, "inhibitor": 100, "co-reactant": 100}}, "surfaces": {"Cu(111)": {"is": "bare Cu(111)", "work_function_eV": {"r²SCAN+rVV10": 4.93}}, "SiOCH": {"is": "methylated amorphous SiO₂ (a model of SiOCH), with 2.8 Si–CH₃ and 1.4 OH per nm²", "note": "This is one patch of 1.5 nm² of one glass, whose sites differ from each other and from other patches'. It has strained small rings, and hollows about 5 Å deep. Its methyls are all on top, where a real low-k film also has them inside, and often pores.", "slab's_band_edges_from_the_vacuum_eV": {"r²SCAN+rVV10": {"highest_filled": -7.73, "lowest_empty": -1.43}, "HSE06-D3(BJ)": {"highest_filled": -8.57, "lowest_empty": -1.24}}}}, "precursor_on_the_clean_surfaces": {"Cu(111)": {"cell": "0.88 nm², 64 atoms before the gas, 4×4 k-points and 510 eV", "whole_molecule": {"shortest_distances_Å": {"its C to the face's Cu": 2.85}, "bader_charge_of_the_bound_molecule_e": 0.02, "binding_energy_eV": {"r²SCAN+rVV10": -0.81, "rev-vdW-DF2": -0.57, "optB88-vdW": -0.68, "spread": "0.24 eV (30%)"}, "vibrations": "calculated", "desorption": {"log10_prefactor_per_second_at_250_C": 15.9, "log10_rate_constant_per_second": {"r²SCAN+rVV10": [7.4, 9.0, 10.1], "rev-vdW-DF2": [10.3, 11.4, 12.1], "optB88-vdW": [8.9, 10.2, 11.1], "spread": [2.9, 2.4, 2.0]}}}, "fastest_reaction_by_r²SCAN+rVV10_at_250_C": {"equation": "RuCp₂ → C₁₀H₉Ru* + H*, by C–H scission", "doubts": ["Some of these results are doubtful; see the notes after them."], "sort": "scission of one of its C–H bonds", "lengths_at_its_top_Å": {"C–H, parting": 1.71}, "bader_charge_of_the_gas's_atoms_at_its_end_e": -0.64, "reaction_energy_eV": {"r²SCAN+rVV10": -0.73, "rev-vdW-DF2": -0.23, "optB88-vdW": -0.27, "spread": "0.50 eV (68%)"}, "vibrations": "calculated", "log10_prefactor_per_second_at_250_C": 12.3, "notes_on_the_results": {"doubts": ["By r²SCAN+rVV10 at 250 °C its H could return within a second, so its rate holds only if that H is carried off.", "Its reaction energy is that of a lower form of the product, to which no way was calculated."]}}, "other_reactions": [{"equation": "RuCp₂ → Ru(C₅H₅)* + C₅H₅*", "doubts": ["Some of these results are doubtful; see the notes after them."], "r²SCAN+rVV10": {"reaction_energy_eV": -0.65}, "notes_on_the_results": {"doubts": ["Its saddle is very loose, or another motion's."]}}]}}, "inhibitor_on_the_clean_surfaces": {"Cu(111)": {"cell": "0.88 nm², 64 atoms before the gas, 4×4 k-points and 510 eV", "whole_molecule": {"shortest_distances_Å": {"its N to the face's Cu": 2.07}, "bader_charge_of_the_bound_molecule_e": 0.04, "binding_energy_eV": {"r²SCAN+rVV10": -0.98, "rev-vdW-DF2": -0.78, "optB88-vdW": -0.84, "spread": "0.20 eV (20%)"}, "vibrations": "calculated", "desorption": {"log10_prefactor_per_second_at_250_C": 16.4, "log10_rate_constant_per_second": {"r²SCAN+rVV10": [6.1, 8.1, 9.4], "rev-vdW-DF2": [8.5, 10.0, 11.0], "optB88-vdW": [7.7, 9.4, 10.5], "spread": [2.4, 1.9, 1.6]}}}, "fastest_reaction_by_r²SCAN+rVV10_at_250_C": {"equation": "pyridine → C₅H₄N* + H*, by C–H scission", "doubts": ["Some of these results are doubtful; see the notes after them."], "sort": "scission of one of its C–H bonds", "lengths_at_its_top_Å": {"C–H, parting": 1.57}, "bader_charge_of_the_gas's_atoms_at_its_end_e": -0.69, "reaction_energy_eV": {"r²SCAN+rVV10": -0.76, "rev-vdW-DF2": -0.35, "optB88-vdW": -0.32, "spread": "0.44 eV (58%)"}, "vibrations": "calculated", "log10_prefactor_per_second_at_250_C": 12.6, "notes_on_the_results": {"doubts": ["By r²SCAN+rVV10 at 250 °C its H could return within a second, so its rate holds only if that H is carried off."]}}}, "SiOCH": {"whole_molecule": {"shortest_distances_Å": {"its N to the face's H": 1.63}, "bader_charge_of_the_bound_molecule_e": 0.08, "binding_energy_eV": {"r²SCAN+rVV10": -0.84, "rev-vdW-DF2": -0.81, "optB88-vdW": -0.98, "HSE06-D3(BJ)": -0.92, "ωB97M-V": -0.82, "spread": "0.17 eV (20%)"}, "vibrations": "calculated", "desorption": {"log10_prefactor_per_second_at_250_C": 16.6, "log10_rate_constant_per_second": {"r²SCAN+rVV10": [7.7, 9.4, 10.6], "rev-vdW-DF2": [8.1, 9.7, 10.8], "optB88-vdW": [6.1, 8.1, 9.4], "HSE06-D3(BJ)": [6.7, 8.6, 9.9], "ωB97M-V": [8.0, 9.6, 10.7], "spread": [2.0, 1.6, 1.4]}}}, "reactions": "None was found, of the sorts that are searched."}}, "inhibitor_layers": {"Cu(111)": {"form": "a layer of C₅H₄N from pyridine, held by N–Cu and C–Cu bonds (pyridine → C₅H₄N* + ½ H₂)", "molecules_in_the_cell": 7, "molecules_per_nm2": 4.7, "height_Å": 5.3, "bonds_to_the_face": {"C–Cu": {"for_each_molecule": 1.7, "mean_Å": 2.06}, "N–Cu": {"for_each_molecule": 1.0, "mean_Å": 2.0}}, "share_of_the_face_hidden_from_above": 0.95, "widest_opening_from_above_Å": 1.0, "widest_opening_with_one_missing_Å": 2.7, "energy_of_adding_the_first_eV": {"r²SCAN+rVV10": -0.44, "rev-vdW-DF2": -0.2, "optB88-vdW": -0.22, "spread": "0.24 eV (55%)"}, "loss_by_H₂": {"equation": "C₅H₄N* + H₂ → pyridine + H*", "reaction_energy_with_the_by_product_in_the_gas_eV": {"r²SCAN+rVV10": -0.02, "rev-vdW-DF2": -0.15, "optB88-vdW": 0.01, "spread": "0.16 eV"}, "vibrations": "calculated", "log10_rate_per_molecule_per_second": {"r²SCAN+rVV10": [-3.8, -2.4, -1.3], "rev-vdW-DF2": [-5.6, -3.7, -2.5], "optB88-vdW": [-6.6, -4.6, -3.2], "spread": [2.8, 2.2, 1.9]}, "notes_on_the_results": {"doubts": ["This is of H₂'s binding. No bound state of the whole molecule was found."]}}, "notes_on_the_results": {"doubts": ["At 200 °C, with the inhibitor at 100 Pa and what it gives off at 0.1 Pa, this layer's free energy is about 0.8 eV a cell above that of a layer of 2 molecules, by r²SCAN+rVV10 and a lone molecule's thermal terms. So it would fill only with more of the inhibitor, or less of that gas."]}}, "SiOCH": {"no_layer": "No layer was built, since by r²SCAN+rVV10 the whole molecule leaves within a second even at 100 °C, and no reaction that was found would leave a lasting product within an hour at 1 kPa and up to 400 °C."}}, "precursor_on_a_full_layer": {"Cu(111)": {"note": "These take the layer as given, though r²SCAN+rVV10 doesn't show it to stay at 350 °C.", "cell": "1.48 nm², with 178 atoms in the slab and its layer, 2×2 k-points and a cutoff of 510 eV", "not_searched": ["The clean face's reaction RuCp₂ → Ru(C₅H₅)* + C₅H₅* wasn't searched here."], "whole_molecule": {"shortest_distances_Å": {"its Ru to an inhibitor's H": 3.08}, "height_of_its_Ru_above_the_undisturbed_layer's_highest_heavy_atom_Å": 3.4, "bader_charge_of_the_bound_molecule_e": 0.01, "binding_energy_eV": {"r²SCAN+rVV10": -0.61, "rev-vdW-DF2": -0.52, "optB88-vdW": -0.71, "spread": "0.19 eV (31%)"}, "vibrations": "estimated", "desorption": {"log10_prefactor_per_second_at_250_C": 16.3, "log10_rate_constant_per_second": {"r²SCAN+rVV10": [10.4, 11.6, 12.3], "rev-vdW-DF2": [11.5, 12.4, 13.0], "optB88-vdW": [9.1, 10.5, 11.4], "spread": [2.4, 1.9, 1.6]}}}}}, "precursor_on_a_layer_with_one_molecule_missing": {"Cu(111)": {"note": "These take the layer as given, though r²SCAN+rVV10 doesn't show it to stay at 350 °C.", "cell": "1.48 nm², with 168 atoms in the slab and its layer, 2×2 k-points and a cutoff of 510 eV", "not_searched": ["The clean face's reaction RuCp₂ → Ru(C₅H₅)* + C₅H₅* wasn't searched here.", "The products of an attack at the N that anchors the inhibitor, with a ligand going to the face's Cu didn't keep their bonds as DFT relaxed them."], "whole_molecule": {"shortest_distances_Å": {"its C to an inhibitor's H": 2.44}, "height_of_its_Ru_above_the_undisturbed_layer's_highest_heavy_atom_Å": 1.3, "bader_charge_of_the_bound_molecule_e": -0.02, "binding_energy_eV": {"r²SCAN+rVV10": -0.71, "rev-vdW-DF2": -0.53, "optB88-vdW": -0.81, "spread": "0.28 eV (39%)"}, "vibrations": "estimated", "desorption": {"log10_prefactor_per_second_at_250_C": 16.3, "log10_rate_constant_per_second": {"r²SCAN+rVV10": [9.2, 10.6, 11.5], "rev-vdW-DF2": [11.3, 12.3, 12.9], "optB88-vdW": [8.0, 9.6, 10.7], "spread": [3.3, 2.7, 2.2]}}}, "fastest_reaction_by_r²SCAN+rVV10_at_250_C": {"equation": "RuCp₂ → C₁₀H₉Ru* + H*, by C–H scission", "doubts": ["Some of these results are doubtful; see the notes after them."], "sort": "scission of one of its C–H bonds", "lengths_at_its_top_Å": {"C–H, parting": 1.69}, "reaction_energy_eV": {"r²SCAN+rVV10": 0.38, "rev-vdW-DF2": 0.78, "optB88-vdW": 0.55, "spread": "0.40 eV (105%)"}, "vibrations": "estimated", "log10_prefactor_per_second_at_250_C": 11.2, "notes_on_the_results": {"doubts": ["By r²SCAN+rVV10 at 250 °C its H could return within a second, so its rate holds only if that H is carried off."]}}}}, "comparison": {"about": "These are calculated steps on ideal slabs, and no forecast of whether or where a film grows, even where the methods agree. A rule that we built on such steps called 22 of 50 published cases of selective deposition rightly (44%), where always saying “no selectivity” gets 25. What follows comes from the same states as the rates above. The precursor's uptake is how often an empty site gains it for at least a second. Where the bound molecule stays that long, every collision is assumed to count, less any that a calculated saddle before that state turns back. Otherwise it's the collisions times the chance of its likeliest reaction that leaves its central atom there. It has a range where a product can fall back or carry that atom off, or where the whole molecule, if it ignored its neighbours, would fill most sites but leaves within a second, as the further step that uses that state up takes a second or no time. Where r²SCAN+rVV10 has a by-product leave within that second, its calculated exit is the further step, and gives no range. By our own criterion the inhibitor stays where a lone molecule takes the layer's form within 100 s at 100 Pa, and then can't return to the gas within a second. A form that loses an H to a metal, or an acidic one to a bare metallic nitride's N or a metal's adsorbed O (whose hop to the metal is assumed), stays instead unless it's over 0.2 eV uphill in free energy, with that H adsorbed or gone as H₂ at 0.1 Pa, and always where we lack the H's energy. The layer is then taken to be complete, unless heat removes one of its molecules, or takes one over the top of a scission on a metal (other than a β hydrogen's), within a second, which may only thin it, and the precursor then has no rate. Nor has it where a form that wouldn't last crosses such a top, or loses one of two fragments other than H, sooner than it returns to the gas. Otherwise, where no form stays the surface is taken to be clean, though a few molecules may still break there, and where only another form does, whose layer wasn't calculated, the precursor has no rate. A layer is full by our own cut-off on what a further molecule gains, and a missing molecule's site is as it was before the inhibitor came. Further bonds, cross-links and reactions of a molecule's leftover ligands are left out, and only a few sorts of loss were searched. A form that has given off a by-product is assumed not to return, though on a hydroxylated oxide it might, by taking a neighbouring OH's proton.", "the_inhibitor's_fate": {"Cu(111)": {"note": "These leave out its decomposition, which has no calculated rate.", "r²SCAN+rVV10": ["stays but may not fill its layer", "stays only if its by-product can't return", "doesn't stay"], "rev-vdW-DF2": ["doesn't stay", "doesn't stay", "doesn't stay"], "optB88-vdW": ["doesn't stay", "doesn't stay", "doesn't stay"]}, "SiOCH": {"r²SCAN+rVV10": ["doesn't stay", "doesn't stay", "doesn't stay"], "rev-vdW-DF2": ["doesn't stay", "doesn't stay", "doesn't stay"], "optB88-vdW": ["doesn't stay", "doesn't stay", "doesn't stay"], "HSE06-D3(BJ)": ["doesn't stay", "doesn't stay", "doesn't stay"], "ωB97M-V": ["doesn't stay", "doesn't stay", "doesn't stay"]}}, "log10_of_the_precursor's_uptake_on_Cu(111)_over_that_on_SiOCH": {"without the inhibitor": {"r²SCAN+rVV10": [18.2, 14.0, 11.1], "rev-vdW-DF2": [14.1, 10.6, 8.5], "optB88-vdW": [11.2, 8.3, 6.5], "spread": [7.0, 5.7, 4.6]}}, "at_250_C": {"the inhibitor": "By r²SCAN+rVV10, on Cu(111) the inhibitor stays only if its by-product can't return, and on SiOCH it doesn't stay. On Cu(111) the layer's form lasts only if the H that it loses is carried off. On Cu(111) H₂ removes a better-held molecule of the layer in about 10^2 s (C₅H₄N* + H₂ → pyridine + H*, +0.0 eV). What that leaves can differ from the calculated gap. On Cu(111) the full layer's free energy is about 1.2 eV a cell above that of the clean face, with its by-product at 0.1 Pa, so it may not fill. On Cu(111) no rate is given for the layer's loss by heat. By rev-vdW-DF2 and optB88-vdW, on Cu(111) it doesn't stay.", "without the inhibitor": "By r²SCAN+rVV10, on Cu(111) the precursor is taken up by reacting (RuCp₂ → C₁₀H₉Ru* + H*, by C–H scission), at about 10^-1 s⁻¹. On Cu(111) that holds only if the H that it loses doesn't return, which is unlikely unless it reacts further, as the step is uphill in free energy even with that H gone as H₂. On SiOCH the precursor is taken up by reacting (O–H* + RuCp₂ → O–Ru(C₅H₅)* + CpH), at under 10^-10 s⁻¹. On SiOCH that reaction may have an easier way than the one that is given, so the rate may be too low. Its calculated uptake is at least tenfold faster on Cu(111) by all 3 methods."}}, "run_times": {"about": "Measured hours of all the calculations that this pair draws on, most of which other records share. A card is a GPU.", "programs": ["dft", "dft", "PET-MAD-S 1.6.0", "dft-python", "simple-dftd3 1.7"], "r²SCAN+rVV10": {"core_hours": 842.82}, "rev-vdW-DF2": {"core_hours": 140.6}, "optB88-vdW": {"core_hours": 148.03}, "HSE06-D3(BJ)": {"core_hours": 0.09, "card_hours": 0.05}, "ωB97M-V": {"core_hours": 0.33, "card_hours": 0.1}, "searches, and other runs": {"core_hours": 426.72, "card_hours": 0.13}}}